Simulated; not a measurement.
{"formula": "YbAsS", "space_group": "Pnma", "property": "relaxed structure and formation energy", "method": {"name": "r²SCAN", "program": "dft", "known_error": "On compounds other than oxides and halides in our tests, it missed measured formation enthalpies by 0.06 eV per atom and volumes by 1.6% on average."}, "notes": ["The hull is built from a list of measured and predicted phases of these elements, in the same method. Most of those were relaxed by a learned potential and then loosely by DFT, which in a few left the potential's cell as it was.", "The states at the Fermi level are averaged over about 0.1 eV.", "The formation energy is relative to fcc Yb, black As (not its usual form) and orthorhombic S₈.", "r²SCAN binds trivalent Yb too weakly, by about 0.6 eV for each Yb atom beyond its usual error, and divalent YbCl₂ by 0.4, in our tests against measurement. It also puts Yb's filled 4f levels too high, which narrows the gap of a compound of divalent Yb or closes it.", "r²SCAN can give a metal moments that are too large, or that the real one lacks, and can choose the wrong order."], "caution": "Some of these results are doubtful; see the notes after them.", "structure": {"cell": {"a": 17.472, "b": 3.79, "c": 3.913}, "sites": [["Yb", "4c", 0.1575, 0.25, 0.2809], ["As", "4c", 0.006, 0.25, 0.698], ["S", "4c", 0.3169, 0.25, 0.287]], "relaxed_in": "r²SCAN", "before_relaxation": {"source": "a calculated one from the Materials Project", "space_group": "Pnma", "cell": {"a": 18.682, "b": 3.803, "c": 4.038}, "sites": [["Yb", "4c", 0.1737, 0.25, 0.2327], ["As", "4c", 0.0182, 0.25, 0.6755], ["S", "4c", 0.3234, 0.25, 0.2369]]}}, "values": {"formation_energy_eV_per_atom": -1.539, "energy_above_hull_meV_per_atom": 103, "cohesive_energy_eV_per_atom": 4.15, "band_gap_eV": 0.0, "states_at_fermi_level_per_eV_per_atom": 1.36, "unenhanced_sommerfeld_coefficient_mJ_per_K2_per_mol_of_atoms": 3.21, "density_g_per_cm3": 7.18, "volume_Å3_per_atom": 21.59, "magnetic_order": "antiferromagnetic", "kind_of_order_is_decided_in_this_method": false, "net_moment_μB_per_formula_unit": 0.0, "dimensions_of_bonding": 3, "is_polar": false, "nearest_neighbours_Å": {"As–As": 2.46, "Yb–S": 2.74}, "neighbours": {"Yb": "5 S (2 at 2.74 and 3 at 2.78 Å) and 4 As (1 at 3.11, 2 at 3.43 and 1 at 3.49 Å)", "As": "2 As at 2.46 Å (101° apart) and 4 Yb (1 at 3.11, 2 at 3.43 and 1 at 3.49 Å)", "S": "5 Yb (2 at 2.74 and 3 at 2.78 Å)"}, "shortest_distances_of_other_pairs_Å": {"Yb–Yb": 3.79}, "lowest_mixture_of_other_formulas": [{"formula": "YbS", "space_group": "Fm-3m", "share_of_atoms": 0.667, "formation_energy_eV_per_atom": -2.462, "structure_is_from": "the Materials Project"}, {"formula": "As", "share_of_atoms": 0.333}], "energy_above_that_mixture_meV_per_atom": 103}, "notes_on_the_results": {"notes": ["DFT reaches this structure both by itself and after a learned potential has taken the relaxation's first steps. No distortion of lower symmetry was looked for, except any that an order of spins or orbitals brings, so the crystal may be unstable against one.", "Through its 4 As and 5 S, Yb shares faces with 4 Yb, edges with 8 Yb, and corners with 4 Yb.", "Another structure of this formula, one from the Materials Project in space group Pnma too, is level with the crystal, and has nearly the same volume.", "The magnetic order is undecided, since the lowest states are too close to rank with confidence.", "Its bands and formation energy have no values with spin–orbit coupling, since the further runs for that didn't find the crystal's magnetic state again. Those runs have no gap, with the coupling or without it.", "With an open 4f shell on Yb, the crystal may really have a gap: in our tests r²SCAN left none in NaYbS₂, to which HSE06 gave 2.2 eV."]}, "run_times": {"relaxation_and_ground_state": ["r²SCAN single point, 6 runs (12 atoms): from 29 s (128 k-points, light settings) to 6.3 min (128 k-points, spin-polarised, light settings) on 4 vCPUs (AMD EPYC), summing to 15 min.", "r²SCAN single point, 9 runs (spin-polarised): from 38 s (24 atoms, 64 k-points, light settings) to 14 min (12 atoms, 324 k-points) on 16 vCPUs (AMD EPYC), summing to 41 min.", "r²SCAN relaxation, 5 runs (12 atoms, spin-polarised): from 1.8 min (50 k-points, 6 steps) to 9.5 min (324 k-points, 6 steps) on 16 vCPUs (AMD EPYC), summing to 27 min.", "r²SCAN single point with band energies (12 atoms, 324 k-points, bands at 186 k-points, spin-polarised): 9.4 min on 16 vCPUs (AMD EPYC).", "r²SCAN single point with density of states, with its SCF unconverged (12 atoms, 98 k-points, 784-point k-mesh for the density of states, spin-polarised): 3.2 min on 16 vCPUs (AMD EPYC).", "r²SCAN single point with density of states (12 atoms, 98 k-points, 784-point k-mesh for the density of states, spin-polarised): 9.1 min on 16 vCPUs (AMD EPYC).", "r²SCAN+SOC single point with density of states (12 atoms, 98 k-points, 784-point k-mesh for the density of states): 10 min on 16 vCPUs (AMD EPYC).", "Together these used 28 vCPU-hours."]}}